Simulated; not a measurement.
{"formula": "SrIrO4", "space_group": "Cmc2_1", "property": "spontaneous polarisation and its reversal", "method": {"name": "r²SCAN, with a search for a non-polar structure from which the Berry phase could be followed, at 0 K", "program": "The DFT code, with our own scripts for that search", "known_error": "The error of these figures isn't known, since our tests against measurement counted no such run."}, "notes": ["The search went on to far references, which take a large shear, or a shift of over 1.2 Å for some atom or 0.56 Å as a root mean square.", "Of six far references that were found, DFT was given only the one that a learned potential, PET-OMat, chose after relaxing each itself. No value here is the potential's.", "References were sought only in the cell of the crystal's magnetic order. An antipolar order that needs a larger cell wasn't tried, and could lie far lower, even below the crystal.", "The values leave out spin–orbit coupling.", "The remaining notes are on the crystal's structure and ground state.", "The ground state's two gaps alone don't show whether spin–orbit coupling has inverted the bands.", "With spin–orbit coupling a gap in r²SCAN is usually too narrow, unless the bands are inverted, so it needn't be nearer the real one than the gap without.", "The magnetic orders were compared without spin–orbit coupling, which is strong on Ir, and can change which is lowest.", "r²SCAN can choose the wrong magnetic order, or give one to a crystal that really has none."], "caution": "The crystal's structure or ground state is in some doubt; see the notes after the results.", "structure": {"cell": {"a": 3.831, "b": 14.413, "c": 5.753}, "sites": [["Sr", "4a", 0, 0.1548, 0], ["Ir", "4a", 0, 0.4132, 0.0528], ["O", "4a", 0, 0.0778, 0.5707], ["O", "4a", 0, 0.3035, 0.2306], ["O", "4a", 0, 0.3472, 0.782], ["O", "4a", 0, 0.4687, 0.3846]], "relaxed_in": "r²SCAN", "starting_structure": "a calculated one from the Alexandria database"}, "values": {"spontaneous_polarisation_μC_per_cm2": null, "switching_barrier_upper_bound_meV_per_atom": null, "polar_well_depth_upper_bound_meV_per_atom": null, "ideal_switching_field_upper_bound_MV_per_cm": null}, "ground_state": {"method": "r²SCAN", "program": "dft", "energy_above_hull_meV_per_atom": 64, "magnetic_order": "antiferromagnetic"}, "notes_on_the_results": {"notes": ["No polarisation or barrier is given. The reference is a non-polar structure halfway to the reversed crystal, but it came out with no gap, or one under 0.15 eV, which in a magnet may be a failing of the calculation. Each atom is taken straight to a nearby place of its kind in the reversed copy, so routes on which a group turns far, and most on which layers slide, aren't tried.", "Relaxed with its symmetry held, the reference has space group P2_1/m, and came out 53.2 meV per atom above the crystal.", "With its own axes and origin, it has a = 3.873 Å, b = 5.693 Å, c = 7.413 Å and beta = 105.01°, with Sr at 2e (0.3511, 0.25, 0.6986), Ir at 2e (0.092, 0.25, 0.1904), O at 2a (0, 0, 0), O at 2e (0.5843, 0.25, 0.1712) and O at 4f (0.1832, 0.0168, 0.3695).", "Another reference, in space group Cmcm, lies 73.3 meV per atom above the crystal. It gives no polarisation, since it came out with no gap, or one under 0.15 eV, which in a magnet may be a failing of the calculation.", "The lowest reference did relax, but we give no depth for the polar well where a calculation on its route failed or is in doubt.", "A far one, in space group Pmma, lies 103 meV per atom above the crystal. It gives no polarisation, since it came out with no gap, or one under 0.15 eV, which in a magnet may be a failing of the calculation.", "The remaining notes are on the crystal's structure and ground state.", "Another structure of this formula, one built by analogy with a form of SrUO₄, in space group Pbcm, lies 51 meV per atom below the crystal.", "Without a U, the gap in r²SCAN of a compound with moments on an open d shell can be several times too narrow."]}, "run_times": {"this_property": ["r²SCAN relaxation, 8 runs (24 atoms, spin-polarised): from 20 s (120 k-points, 3 steps) to 87 s (72 k-points, 15 steps) on 16 vCPUs (AMD EPYC), summing to 5.9 min.", "r²SCAN single point, 2 runs (24 atoms, spin-polarised): 32 s (294 k-points) and 36 s (256 k-points) on 16 vCPUs (AMD EPYC).", "r²SCAN single point with band energies, 5 runs (24 atoms, spin-polarised): from 25 s (240 k-points, bands at 10 k-points) to 40 s (240 k-points, bands at 46 k-points) on 16 vCPUs (AMD EPYC), summing to 2.9 min.", "The learned potential PET-OMat, screening of polarisation-switching paths (24 atoms, 6 paths): 53 s on 4 vCPUs (AMD EPYC).", "Together these used 2.7 vCPU-hours."]}}